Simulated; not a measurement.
{"formula": "Ca2Pt2Ga3Sn", "space_group": "Cm", "property": "optical response and colour of a metal", "method": {"name": "r²SCAN", "program": "dft", "known_error": "In our tests on 21 metals, its reflectance near 633 nm missed the measured one by 4 percentage points in the median, but by 19 to 28 in copper, TiN and AuAl₂, and in an earlier test by 38 in VN."}, "notes": ["The spectrum is that of independent particles, without local fields or spin–orbit coupling. The free electrons' damping isn't calculated, but taken as 0.1 eV. The transitions between bands are smeared by 0.1 eV, and their lifetimes, which would smooth peaks and dips, are left out.", "A reflectance is a flat surface's at normal incidence, and the colour is that of its mirror reflection in daylight. They and ε are means over polarisations. The film is free-standing and has that mean ε, and the sunlight is AM1.5G. The sphere is far smaller than the wavelength, and a value for a range is a mean over photon energy.", "The lowest plasmon is taken as the first energy at which ε₁ rises through zero with an ε₂ under 2, or under 5 if that zero is sharp. The strongest peak of energy loss can lie far higher. Over 8 eV ε₁ often grazes zero, so the plasmon can be many eV wide, and another zero could have counted. Its energy hasn't been tested against measurement."], "structure": {"cell": {"a": 10.451, "b": 4.306, "c": 7.087, "beta": 90.29}, "sites": [["Ca", "2a", 0, 0, 0], ["Ca", "2a", 0.145, 0, 0.5268], ["Pt", "2a", 0.2779, 0, 0.0144], ["Pt", "2a", 0.8579, 0, 0.531], ["Ga", "2a", 0.4244, 0, 0.7192], ["Ga", "2a", 0.7131, 0, 0.8275], ["Ga", "2a", 0.7211, 0, 0.2159], ["Sn", "2a", 0.4371, 0, 0.319]], "relaxed_in": "r²SCAN", "starting_structure": "a calculated one from the Open Quantum Materials Database"}, "values": {"unscreened_plasma_energy_of_free_electrons_eV": 4.61, "least_unscreened_plasma_energy_over_polarisations_eV": 3.94, "polarisation_of_plasmon_and_onset": "in the direction in which the crystal conducts best", "lowest_plasmon_eV": 13.33, "interband_onset_eV": null, "reflectance_percent": {"450 nm": 50, "550 nm": 51, "633 nm": 51, "650 nm": 52}, "permittivity_at_633_nm": {"ε1": -1.4, "ε2": 16}, "interband_ε2": {"0.5 eV": 47, "0.75 eV": 34, "1 eV": 30, "1.25 eV": 23, "1.5 eV": 19, "2 eV": 16, "3 eV": 12, "5 eV": 7.2}, "plasmonic_quality_−ε1/ε2_at_633_nm": 0.09, "colour_CIELAB": {"L*": 76, "a*": 1, "b*": 1, "C*": 1}, "sunlight_absorbed_by_an_opaque_piece_percent": 41, "daylight_through_a_10_nm_film_percent": 29, "width_of_hyperbolic_range_eV": 0.0, "absorption_of_a_small_sphere_in_water_um2_per_um3": {"400 to 700 nm": 18, "700 to 1350 nm": 6.2}, "mean_interband_ε2_from_800_to_2500_nm": 29}, "ground_state": {"method": "r²SCAN", "program": "dft", "energy_above_hull_meV_per_atom": 8, "magnetic_order": "none"}, "notes_on_the_results": {"notes": ["The free electrons' plasma energy is 4.61 eV (5.5 along b, 4.2 at 15° from a and 3.9 at 15° from c). The plasmon is given for light polarised in the direction in which the crystal conducts best. That polarisation's ε₁ first rises through zero at 2.07 eV, but with an ε₂ of 10 that is too damped to count as a plasmon. The lowest zero that is sharp, or has little loss, is the plasmon at 13.33 eV.", "For light polarised in the direction in which the crystal conducts best, the ε₂ of the transitions between bands is already over 1 at 0.3 eV, the lowest energy that is looked at, so no onset is given. A clear window, in which it stays under 1 just above the plasmon, is looked for only where the plasmon lies under 5 eV.", "At 633 nm, depending on the polarisation, the reflectance runs from 46 to 55%, a contrast of 9 points.", "The absorption of a small sphere of it in water has no strong, clear peak between 0.5 and 5 eV, but rises to 68 μm² per μm³ by 5 eV. The sphere's plasmon needs ε₁ near −3.5 and a small ε₂.", "From 3.72 eV to 4.90 eV, ε₁ is negative for one polarisation and positive for another, and that is the widest of several such stretches. But to count as hyperbolic it has to be larger in size than ε₂ in both, and no such range is 0.05 eV wide. Within that stretch it comes nearest at 4.60 eV, where ε is −3.7 + 6.8i along c and 1.3 + 8.7i along b."]}, "run_times": {"this_property": ["r²SCAN single point with independent-particle optics (8 atoms, 360 k-points, 67 empty bands, k·p interpolation between the k-points): 62 min on 4 vCPUs (AMD EPYC)."]}}